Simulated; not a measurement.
{"formula": "In4Te3", "space_group": "Pnnm", "property": "the gap in a hybrid made for molecules, with unscreened exchange at long range", "method": {"name": "a long-range corrected hybrid, starting from the crystal as relaxed in r²SCAN+rVV10", "program": "dft", "settings": {"hybrid": "LC-wPBE"}, "run_in": "LC-ωPBE", "as_run": ["The DFT code calculated the crystal as relaxed in r²SCAN+rVV10, with no atom moved, in LC-ωPBE, which has no exact exchange at short range and 100% at long range, on PBE."], "in_general": "CAM-B3LYP (Yanai et al., 2004) and LC-ωPBE (Vydrov and Scuseria, 2006) lack a crystal's screening. Spin–orbit coupling and zero-point motion are left out. Allowing for those, in our tests CAM-B3LYP's gaps were 1 to 3 eV too wide in semiconductors and main-group oxides, and LC-ωPBE's 4 to 5, reaching 5 and 7 with partly filled d shells. CAM-B3LYP was within about 1 eV in alkali halides and alkaline-earth fluorides. The DFT code gives the levels and the moments. Our own scripts find the band edges, taking levels between the k-mesh's points from a like hybrid of shorter range.", "caveats": ["Spin–orbit coupling, which is left out, may narrow this gap. In our tests on 257 tellurides, pooled over methods from PBE and r²SCAN to hybrids and G₀W₀, it took 0.2 eV off the gap in the median, and up to 0.6."]}, "notes": ["The DFT code calculated the crystal as relaxed in r²SCAN+rVV10, with no atom moved, in LC-ωPBE, which has no exact exchange at short range and 100% at long range, on PBE."], "structure": {"cell": {"a": 12.838, "b": 15.713, "c": 4.454}, "sites": [["In", "4g", 0.0257, 0.1852, 0], ["In", "4g", 0.1063, 0.4292, 0], ["In", "4g", 0.1456, 0.0375, 0], ["In", "4g", 0.1554, 0.7145, 0], ["Te", "4g", 0.3525, 0.4241, 0], ["Te", "4g", 0.3598, 0.0961, 0], ["Te", "4g", 0.3628, 0.7758, 0]], "relaxed_in": "r²SCAN+rVV10", "starting_structure": "a measured one from the Crystallography Open Database"}, "values": {"band_gap_by_LC-ωPBE_in_eV": 4.09}, "notes_on_the_results": {"notes": ["Band gap (LC-ωPBE): 4.09 eV, direct, at Γ. Spin–orbit coupling, which is left out, may narrow this gap. In our tests on 257 tellurides, pooled over methods from PBE and r²SCAN to hybrids and G₀W₀, it took 0.2 eV off the gap in the median, and up to 0.6. r²SCAN+rVV10's own gap is 0.33 eV, and direct."]}, "run_times": {"this_calculation": ["LC-ωPBE single point (28 atoms, 10 k-points): 4.0 min on 32 vCPUs (Intel Xeon).", "The DFT code, double-range-separated hybrid single point with band energies (28 atoms, 10 k-points, bands at 5 k-points): 6.1 min on 32 vCPUs (Intel Xeon).", "Together these used 5.4 vCPU-hours."]}}